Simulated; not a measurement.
{"formula": "C16H12N2", "space_group": "P2_1/c", "property": "electric field gradients and quadrupole couplings", "method": {"name": "r²SCAN+rVV10", "program": "dft", "known_error": "In our tests on 74 crystals, 83 quadrupole couplings of various elements lay typically 10% from the measured ones, and within 25% four times in five, though small ones can be far off."}, "notes": ["The gradients are for atoms at rest. Vzz is the tensor's principal value of largest size. A coupling is the size of eQVzz/h, for the isotope's tabulated quadrupole moment Q (Stone, IAEA, INDC(NDS)-0833, 2021). A site's number counts its element's sites in the structure's order.", "Our tests had no ²H, and no ¹⁴N in a molecule. Where water or a CH₃, NH₃ or NH₄ group turns, a measured coupling is an average, and can be far smaller.", "The remaining notes are on the crystal's structure and ground state.", "In a crystal of molecules, the gap in r²SCAN+rVV10 was typically 35 to 45% narrower than by G₀W₀ in our tests."], "caution": "Some of these results are doubtful; see the notes after them.", "values": {"sites": {"C1": {"Vzz_1e21_V_per_m2": 3.02, "asymmetry": 0.16}, "C2": {"Vzz_1e21_V_per_m2": 2.97, "asymmetry": 0.08}, "C3": {"Vzz_1e21_V_per_m2": 2.94, "asymmetry": 0.1}, "C4": {"Vzz_1e21_V_per_m2": 2.33, "asymmetry": 0.99}, "C5": {"Vzz_1e21_V_per_m2": 2.46, "asymmetry": 0.18}, "C6": {"Vzz_1e21_V_per_m2": 0.67, "asymmetry": 0.77}, "C7": {"Vzz_1e21_V_per_m2": 2.95, "asymmetry": 0.07}, "C8": {"Vzz_1e21_V_per_m2": 3.37, "asymmetry": 0.2}, "H1": {"Vzz_1e21_V_per_m2": 2.78, "asymmetry": 0.07, "isotope": "2H", "quadrupole_coupling_size_MHz": 0.192, "highest_NQR_line_MHz": 0.148}, "H2": {"Vzz_1e21_V_per_m2": 2.79, "asymmetry": 0.04, "isotope": "2H", "quadrupole_coupling_size_MHz": 0.193, "highest_NQR_line_MHz": 0.147}, "H3": {"Vzz_1e21_V_per_m2": 2.91, "asymmetry": 0.05, "isotope": "2H", "quadrupole_coupling_size_MHz": 0.201, "highest_NQR_line_MHz": 0.154}, "H4": {"Vzz_1e21_V_per_m2": 2.88, "asymmetry": 0.07, "isotope": "2H", "quadrupole_coupling_size_MHz": 0.199, "highest_NQR_line_MHz": 0.153}, "H5": {"Vzz_1e21_V_per_m2": 2.64, "asymmetry": 0.03, "isotope": "2H", "quadrupole_coupling_size_MHz": 0.183, "highest_NQR_line_MHz": 0.138}, "H6": {"Vzz_1e21_V_per_m2": 2.85, "asymmetry": 0.02, "isotope": "2H", "quadrupole_coupling_size_MHz": 0.197, "highest_NQR_line_MHz": 0.149}, "N": {"Vzz_1e21_V_per_m2": -9.06, "asymmetry": 0.16, "Vzz_axis": "at 56° to its shortest bond (to C)", "isotope": "14N", "quadrupole_coupling_size_MHz": 4.48, "highest_NQR_line_MHz": 3.54}}}, "structure": {"cell": {"a": 3.825, "b": 15.238, "c": 9.082, "beta": 100.8}, "sites": [["C", "4e", 0.0067, 0.0372, 0.2041], ["C", "4e", 0.0497, 0.6176, 0.7679], ["C", "4e", 0.0861, 0.0498, 0.8286], ["C", "4e", 0.243, 0.059, 0.3357], ["C", "4e", 0.2861, 0.5984, 0.9012], ["C", "4e", 0.351, 0.7418, 0.4765], ["C", "4e", 0.3809, 0.51, 0.9337], ["C", "4e", 0.4427, 0.664, 0.0086], ["H", "4e", 0.0283, 0.1849, 0.76], ["H", "4e", 0.0631, 0.7321, 0.4569], ["H", "4e", 0.1039, 0.5894, 0.3714], ["H", "4e", 0.2713, 0.0647, 0.9313], ["H", "4e", 0.4407, 0.7199, 0.3747], ["H", "4e", 0.4728, 0.7015, 0.571], ["N", "4e", 0.3354, 0.1453, 0.3672]], "relaxed_in": "r²SCAN+rVV10", "starting_structure": "a measured one from the Crystallography Open Database"}, "ground_state": {"method": "r²SCAN+rVV10", "program": "dft", "energy_above_hull_meV_per_atom": 139, "magnetic_order": "none"}, "notes_on_the_results": {"notes": ["By Löwdin's projections, N's p orbital along the axis of Vzz holds 1.61 electrons, and the two across it 1.15 each on average. These counts move charge from anions to cations, so they compare only between sites with like neighbours, and to about 0.03 electron. In our tests such counts followed large changes of a gradient, but not always those of about 10%.", "Where the asymmetry is near 1, Vzz's sign and axis say little.", "The remaining notes are on the crystal's structure and ground state.", "Its volume ends 7% smaller than in the measured structure from which it began. The calculation leaves out thermal and zero-point expansion."]}, "run_times": {"this_property": ["r²SCAN+rVV10 single point with electric field gradients (60 atoms, 80 k-points): 20 s on 16 vCPUs (Intel Xeon).", "r²SCAN+rVV10 single point (60 atoms, 80 k-points): 50 s on 16 vCPUs (Intel Xeon).", "Together these used 19 vCPU-minutes."]}}